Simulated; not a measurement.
{"series": "Core levels of the products of the adsorption of the dimethylaminosilanes on bare NiSi(010), in the setting Pnma, whose b is the shortest axis", "what_changes": "the number of amino groups", "about": "These values are gathered from the members' own records, and the series may have further members that aren't given here. A pair of members is compared in the methods that have both. The methods disagree on it if two put it in opposite orders, each by more than any stated margin, and it's otherwise too close to tell if one is within that margin. Signs are counted likewise. A percentage is null where the mean size is within the margin. Agreement between methods doesn't show that they're right.", "quantities": [{"quantity": "Si 2p3/2 binding energy from the Fermi level, in eV", "methods_and_checks": ["Plane-wave PAW DFT in VASP 6.6.1, as the difference of total energies with and without a core hole, corrected on a surface for the hole's periodic images. Each functional takes the same structure, which r²SCAN+rVV10 in our DFT code relaxed, mostly from a learned potential's proposal. Each element's binding energies are tied to one measured line, so the functionals' agreement on their size shows little, and it's their changes between members that test them. The runs have a frozen core, and on our test molecules r²SCAN's 2p shifts of Al, Si, P and S were on average 6 to 7% larger than all-electron PySCF's, by up to 0.6 eV, and some metals' were off by as large a share or more. A small shift whose initial- and final-state parts nearly cancel can be off by a larger one. A member with unlike atoms of an element gives the sort that its note names. Unless the quantity names an element, that atom can be of another element from one member to the next, as the one that binds comes first. Outside metals each face has its own zero, its vacuum level, so a change of binding energy between faces includes that of their potentials, and spectra wouldn't show it as it stands. Members can differ in their site and coverage, and their own records have the known errors."], "members": [{"member": "SiH4", "note": "2p3/2 of Si in SiH3, bonded to 3 H, and to 2 Ni and Si of the surface; its sort is unchecked against measurements", "r²SCAN": 100.14, "RPBE": 100.15, "PBEsol": 100.18}, {"member": "SiH(NMe2)3", "note": "2p3/2 of Si in C6H18N3Si, bonded to 3 N, and to Si of the surface; its sort is unchecked against measurements", "r²SCAN": 101.47, "RPBE": 101.42, "PBEsol": 101.4}], "agreement": {"margin": 0.1, "all methods": {"on_each_member's_sign": {"agree": 2, "disagree": 0}, "on_each_pair's_order": {"agree": 1, "disagree": 0}}, "RPBE against r²SCAN": {"on_each_member's_sign": {"agree": 2, "disagree": 0}, "on_each_pair's_order": {"agree": 1, "disagree": 0}, "mean_difference": -0.02, "mean_absolute_difference_as_percent_of_the_mean_size": 0.0, "mean_absolute_difference_in_changes_between_members_as_percent_of_their_mean_size": 4.5}, "PBEsol against r²SCAN": {"on_each_member's_sign": {"agree": 2, "disagree": 0}, "on_each_pair's_order": {"agree": 1, "disagree": 0}, "mean_difference": -0.015, "mean_absolute_difference_as_percent_of_the_mean_size": 0.1, "mean_absolute_difference_in_changes_between_members_as_percent_of_their_mean_size": 8.3}}}, {"quantity": "shift of the named atom's line from the free molecule's, in eV", "methods_and_checks": ["Plane-wave PAW DFT in VASP 6.6.1, as the difference of total energies with and without a core hole, corrected on a surface for the hole's periodic images. Each functional takes the same structure, which r²SCAN+rVV10 in our DFT code relaxed, mostly from a learned potential's proposal. Each element's binding energies are tied to one measured line, so the functionals' agreement on their size shows little, and it's their changes between members that test them. The runs have a frozen core, and on our test molecules r²SCAN's 2p shifts of Al, Si, P and S were on average 6 to 7% larger than all-electron PySCF's, by up to 0.6 eV, and some metals' were off by as large a share or more. A small shift whose initial- and final-state parts nearly cancel can be off by a larger one. A member with unlike atoms of an element gives the sort that its note names. Unless the quantity names an element, that atom can be of another element from one member to the next, as the one that binds comes first. Outside metals each face has its own zero, its vacuum level, so a change of binding energy between faces includes that of their potentials, and spectra wouldn't show it as it stands. Members can differ in their site and coverage, and their own records have the known errors."], "members": [{"member": "SiH4", "note": "2p3/2 of Si in SiH3, bonded to 3 H, and to 2 Ni and Si of the surface; counted from free SiH4's Si bonded to 4 H; its sort is unchecked against measurements", "r²SCAN": -2.24, "RPBE": -2.42, "PBEsol": -2.19}, {"member": "SiH(NMe2)3", "note": "2p3/2 of Si in C6H18N3Si, bonded to 3 N, and to Si of the surface; counted from free SiH(NMe2)3's Si bonded to H and 3 N; its sort is unchecked against measurements", "r²SCAN": 0.03, "RPBE": -0.11, "PBEsol": 0.05}], "agreement": {"margin": 0.1, "all methods": {"on_each_member's_sign": {"agree": 1, "disagree": 0, "too_close_to_tell": 1}, "on_each_pair's_order": {"agree": 1, "disagree": 0}}, "RPBE against r²SCAN": {"on_each_member's_sign": {"agree": 1, "disagree": 0, "too_close_to_tell": 1}, "on_each_pair's_order": {"agree": 1, "disagree": 0}, "mean_difference": -0.16, "mean_absolute_difference_as_percent_of_the_mean_size": 14.1, "mean_absolute_difference_in_changes_between_members_as_percent_of_their_mean_size": 1.8}, "PBEsol against r²SCAN": {"on_each_member's_sign": {"agree": 1, "disagree": 0, "too_close_to_tell": 1}, "on_each_pair's_order": {"agree": 1, "disagree": 0}, "mean_difference": 0.035, "mean_absolute_difference_as_percent_of_the_mean_size": 3.1, "mean_absolute_difference_in_changes_between_members_as_percent_of_their_mean_size": 1.3}}}, {"quantity": "shift from the substrate's own line, of a surface atom that the species has changed, in eV", "methods_and_checks": ["Plane-wave PAW DFT in VASP 6.6.1, as the difference of total energies with and without a core hole, corrected on a surface for the hole's periodic images. Each functional takes the same structure, which r²SCAN+rVV10 in our DFT code relaxed, mostly from a learned potential's proposal. Each element's binding energies are tied to one measured line, so the functionals' agreement on their size shows little, and it's their changes between members that test them. The runs have a frozen core, and on our test molecules r²SCAN's 2p shifts of Al, Si, P and S were on average 6 to 7% larger than all-electron PySCF's, by up to 0.6 eV, and some metals' were off by as large a share or more. A small shift whose initial- and final-state parts nearly cancel can be off by a larger one. A member with unlike atoms of an element gives the sort that its note names. Unless the quantity names an element, that atom can be of another element from one member to the next, as the one that binds comes first. Outside metals each face has its own zero, its vacuum level, so a change of binding energy between faces includes that of their potentials, and spectra wouldn't show it as it stands. Members can differ in their site and coverage, and their own records have the known errors."], "members": [{"member": "SiH4", "note": "2p3/2 of surface Ni bonded to H and 5 Si, and to Si of the species; its sort is unchecked against measurements", "r²SCAN": -0.56, "RPBE": -0.53, "PBEsol": -0.5}, {"member": "SiH(NMe2)3", "note": "2p3/2 of surface Si bonded to 4 Ni and Si, and to N of the species; its sort is unchecked against measurements", "r²SCAN": 0.23, "RPBE": 0.19, "PBEsol": 0.2}], "agreement": {"margin": 0.1, "all methods": {"on_each_member's_sign": {"agree": 2, "disagree": 0}, "on_each_pair's_order": {"agree": 1, "disagree": 0}}, "RPBE against r²SCAN": {"on_each_member's_sign": {"agree": 2, "disagree": 0}, "on_each_pair's_order": {"agree": 1, "disagree": 0}, "mean_difference": -0.005, "mean_absolute_difference_as_percent_of_the_mean_size": 8.9, "mean_absolute_difference_in_changes_between_members_as_percent_of_their_mean_size": 8.9}, "PBEsol against r²SCAN": {"on_each_member's_sign": {"agree": 2, "disagree": 0}, "on_each_pair's_order": {"agree": 1, "disagree": 0}, "mean_difference": 0.015, "mean_absolute_difference_as_percent_of_the_mean_size": 11.4, "mean_absolute_difference_in_changes_between_members_as_percent_of_their_mean_size": 11.4}}}]}